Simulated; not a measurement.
{"formula": "TlPbAlF6", "space_group": "Imma", "property": "refractive index and optical absorption", "method": {"name": "r²SCAN with spin–orbit coupling, by independent particles, with the shift that would give HSE06's gap without the coupling, and without excitons, local fields or phonons", "program": "dft", "known_error": "In our tests it missed 15 measured gaps of compounds of Tl, Pb or Bi by 0.4 eV on average, mostly too low, and eight refractive indices were 4% too high."}, "notes": ["Each transition is smeared by 0.1 eV, which limits how well an onset is placed.", "In our tests on five halides of Tl or Pb, HSE06's gap with the coupling was 0.4 to 1.0 eV narrower than the measured one.", "The remaining notes are on the crystal's structure and ground state.", "Without spin–orbit coupling, the gap in r²SCAN of a halide of Tl or Pb is typically about 10% too narrow.", "With spin–orbit coupling a gap in r²SCAN is usually too narrow, so it needn't be nearer the real one than the gap without."], "structure": {"cell": {"a": 7.23, "b": 8.09, "c": 9.943}, "sites": [["Tl", "4e", 0, 0.25, 0.5916], ["Pb", "4a", 0, 0, 0], ["Al", "4c", 0.25, 0.25, 0.25], ["F", "4e", 0, 0.25, 0.2046], ["F", "4e", 0, 0.25, 0.869], ["F", "16j", 0.2144, 0.0942, 0.3749]], "relaxed_in": "r²SCAN", "starting_structure": "a calculated one from the Alexandria database"}, "values": {"refractive_index_at_long_wavelengths": 1.68, "electronic_permittivity": 2.83, "refractive_index_at_589_nm": 1.71, "refractive_index_at_589_nm_by_polarisation": {"along a": 1.7, "along b": 1.72, "along c": 1.71}, "birefringence_at_long_wavelengths": 0.01, "birefringence_at_589_nm": 0.012, "abbe_number": 34, "onset_of_direct_absorption_at_1_per_μm_eV": 5.33, "onset_above_band_gap_eV": 0.09, "onset_of_direct_absorption_at_10_per_μm_eV": 5.69, "direct_absorption_at_589_nm_per_μm": 0, "efficiency_of_an_ideal_solar_cell_0.5_μm_thick_by_direct_absorption_percent": 0.0}, "ground_state": {"method": "r²SCAN", "program": "dft", "energy_above_hull_meV_per_atom": 26, "magnetic_order": "none"}, "notes_on_the_results": {"notes": ["Every transition is moved up by 0.90 eV, which without the coupling would make the least direct gap 5.61 eV, as in HSE06. The coupling narrows r²SCAN's least direct gap by 0.36 eV, to 4.35 eV, which the shift makes 5.25 eV. It narrows r²SCAN's band gap by 0.36 eV, and the same change turns the 5.60 eV in HSE06 into 5.24 eV.", "Some polarisation reaches 1 per μm at 5.29 eV, and at 5.54 eV all of them do, a spread of 0.24 eV. By axis, it is first reached at 5.53 eV along a, 5.29 eV along b and 5.54 eV along c.", "Up to 12 eV, the mean ε₂, smoothed by 0.1 eV, has peaks of 3.1 at 6.1 eV, 2.9 at 6.9 eV and 4.4 at 8.3 eV.", "Without the coupling, by the same functional and shift, absorption would reach 1 per μm at 5.74 eV, which is 0.14 eV above its band gap of 5.60 eV; the spread between polarisations would be 0.43 eV; the index at 589 nm would be 1.69; the Abbe number would be 39.1; a film's efficiency would be 0.0%."]}, "run_times": {"this_property": ["r²SCAN single point, 2 runs (18 atoms): 12 s (45 k-points) and 18 s (5×5×5 k-mesh) on 4 vCPUs (Intel Xeon).", "HSE06 single point with band energies (18 atoms, 3×3×3 k-mesh, bands at 7 k-points): 32 s on 16 vCPUs (Intel Xeon).", "r²SCAN+SOC single point with band energies (18 atoms, 45 k-points, with a search for the band edges over many further k-points): 21 s on 16 vCPUs (Intel Xeon).", "r²SCAN+SOC single point with independent-particle optics (18 atoms, 75 k-points, 2,025-point k-mesh for the optics, 264 bands): 6.5 min on 16 vCPUs (AMD EPYC).", "r²SCAN single point with independent-particle optics (18 atoms, 75 k-points, 2,025-point k-mesh for the optics, 132 bands): 38 s on 16 vCPUs (AMD EPYC).", "r²SCAN single point with independent-particle optics (18 atoms, 72 k-points, 36-point k-mesh for the optics, 132 bands, k·p interpolation between the k-points): 95 s on 4 vCPUs (Intel Xeon).", "Together these used 2.3 vCPU-hours."]}}